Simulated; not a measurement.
{"formula": "SnP4O12", "space_group": "C2/c", "property": "band gap under pressure", "method": {"name": "r²SCAN, from cells of slightly less and more volume with the shape and atoms relaxed, at 0 K", "program": "dft", "known_error": "In our tests of r²SCAN on nine mostly stiff crystals without moments, the gap's dE/d ln V was on average 1.0 eV from the measured one and its dE/dP 7 meV per GPa, though a soft crystal's error per GPa can be many times that."}, "notes": ["The slopes leave out spin–orbit coupling, which can change them.", "The remaining notes are on the crystal's structure and ground state.", "The gap in r²SCAN is typically 20 to 30% too narrow, by our tests."], "caution": "Some of these results are doubtful; see the notes after them.", "values": {"gap_slope_with_pressure_meV_per_GPa": 72.3, "gap_slope_with_log_volume_eV": -2.48, "least_direct_gap_slope_with_log_volume_eV": -2.31, "hydrostatic_bulk_modulus_GPa": 34.2}, "structure": {"cell": {"a": 12.106, "b": 8.291, "c": 10.261, "beta": 121.09}, "sites": [["Sn", "4e", 0, 0.055, 0.25], ["P", "8f", 0.002, 0.2635, 0.9736], ["P", "8f", 0.206, 0.4884, 0.1841], ["O", "8f", 0.0229, 0.2315, 0.3999], ["O", "8f", 0.0277, 0.1214, 0.904], ["O", "8f", 0.1086, 0.3655, 0.657], ["O", "8f", 0.1225, 0.3794, 0.0336], ["O", "8f", 0.1914, 0.0582, 0.3416], ["O", "8f", 0.2412, 0.408, 0.3263]], "relaxed_in": "r²SCAN", "starting_structure": "a calculated one from the Alexandria database"}, "ground_state": {"method": "r²SCAN", "program": "dft", "energy_above_hull_meV_per_atom": 20, "band_gap_eV": 4.56, "band_gap_with_spin_orbit_eV": 4.57, "magnetic_order": "none"}, "notes_on_the_results": {"notes": ["With 2% less and more volume (steps of 0.02 in ln V), and the shape and atoms relaxed, the pressure changes by +0.71 and −0.66 GPa, which is a bulk modulus of 34.2 GPa. Each 1% of volume changes a by 0.24%, b by 0.24% and c by 0.56%, and the angles too.", "The r²SCAN gap changes by +47 meV when squeezed and by −52 meV when stretched, so dE/d ln V is −2.48 eV and dE/dP is 72.3 meV per GPa.", "The least direct gap changes by +44 meV when squeezed and by −48 meV when stretched, so its dE/d ln V is −2.31 eV and its dE/dP is 67.5 meV per GPa.", "Its elastic constants didn't settle whether the structure is mechanically stable, and these results are for it with its symmetry kept.", "The remaining notes are on the crystal's structure and ground state.", "Only estimates put some other structures of this formula higher, so one may still be lower. They rest partly on a stored DFT result in the DFT code's r²SCAN+rVV10, shifted by a fit to the scale of the DFT code's r²SCAN, and partly on structures that a learned potential relaxed, and DFT didn't."]}, "run_times": {"this_property": ["r²SCAN relaxation in a fixed cell, 9 runs (34 atoms, 100 k-points): from 23 s (2 steps) to 2.3 min (8 steps) on 16 vCPUs, summing to 11 min.", "r²SCAN single point with band energies, 3 runs (34 atoms): from 10 s to 15 s (both of those: 18 k-points, bands at 36 k-points) on 16 vCPUs, summing to 36 s.", "Together these used 3.2 vCPU-hours."]}}